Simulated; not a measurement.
{"molecule": "SiCpMe3", "what": "How (cyclopentadienyl)trimethylsilane ionises, takes up an electron and breaks into ions, in the gas", "formula": "C8H14Si", "ligands": {"Cp": "cyclopentadienyl", "Me": "methyl"}, "about": "Each species is calculated as one molecule in vacuum, in its lowest form found. Molecules are chosen to fill series, and some have never been made.", "series": ["The ions of MCpMe3, in the gas", "The ions of SiMe3X, in the gas", "The ions of SiCpX3, in the gas", "The ions of SiCpMeₙ, in the gas", "Ions by the loss of Cp from MCpMe3, in the gas", "Ions by the loss of X from SiMe3X, in the gas", "Ions by the loss of Cp from SiCpX3, in the gas", "Ions by the loss of Cp from SiCpMeₙ, in the gas", "Ions by the loss of Me from MCpMe3, in the gas", "Ions by the loss of Me from SiMe3X, in the gas", "Ions by the loss of X from SiCpX3, in the gas", "Ions by the loss of Me from SiCpMeₙ, in the gas"], "method": {"program": "PySCF 2.15.1, with density fitting. Our own code converges most of its orbitals, by direct minimisation, moves the atoms, and does some of its sums in a faster order.", "structures": "Relaxed in ωB97X-D3(BJ) and def2-TZVP (def2-SVP on C and H past 12 atoms), with core potentials beyond Kr, and with diffuse s and p functions for an anion. Differences of its forces gave the harmonic vibrations. Hirshfeld's charges and spins rest on spherical, spin-restricted Hartree–Fock atoms in their ground configurations, with fractional fillings.", "search": "A neutral's shapes, conformers and spins were searched with the learned potential OrbMol-v2, and then with DFT. Each ion was relaxed in its likely spins, first in def2-SVP, from the neutral's structure, from forms that the potential proposed and, with up to 8 atoms, from stretched and bent ones. It's the lowest form that any start reached, even if its bonds changed. Other isomers weren't searched for, and may lie lower.", "energies": "Differences of single points on those structures, with all electrons and scalar relativity (X2C), in x2c-TZVPPall with diffuse s, p and d functions (on H, x2c-TZVPall with a diffuse s). Each electronic state is the lowest found in ωB97X-D3(BJ), and the other methods start from it. Open shells are unrestricted, and so is a singlet where that was found to lower it. The main method is ωB97M-V, whose VV10 term is added after convergence, and B2GP-PLYP is a double hybrid. Each species has the spin that is lowest in ωB97M-V, unless all three other functionals put another lower. PBE0, and r²SCAN more so, tend to spread a hole or an extra electron too widely, which makes such ions too stable. An anion counts only if it holds its electron, in ωB97M-V and at its own structure, since the energy of one that doesn't depends on the basis.", "CCSD(T)": "On BHandHLYP's determinant of the same state, in x2c-QZVPPall with diffuse s to f functions (on H, x2c-TZVPPall with diffuse s and p). The empty orbitals are cut to the natural ones with fillings over about 10⁻⁴, and MP2 adds the rest. The valence is correlated, with the outer core of groups 1 to 12 and the filled d shell of groups 13 and 14. It isn't extrapolated to a complete basis.", "shared_terms": "Every method's value includes the same spin–orbit shift, from two-component X2C with Boettger's screening, in a split-valence basis, with 30% exact and 70% non-collinear Slater exchange, whose spin part is scaled where a transition metal's spin would otherwise change. In tests that scaling itself lowered a state by up to 0.14 eV (2% of an ionisation energy), and which states had it isn't recorded. The shift can also miss much of a degenerate level's lowering, which matters most in small radicals of heavy metals. Adiabatic values and thresholds are for 0 K, with the same unscaled zero-point energies. Vertical ones have none. An affinity is positive where the anion lies below the neutral.", "neutrals_whose_search_was_refined_in_PBE0-D3(BJ)_in_dft": ["SiCpMe3", "SiMe3", "Cp", "SiCpMe2", "CH3"]}, "checks_against_measurements": ["On 58 measured vertical ionisation energies of main-group molecules (all closed-shell, and mostly halides, hydrides and organics), ωB97M-V is off by a mean of 0.14 eV (1.3%), which passes the limit of 3% that was set beforehand, as do its trends. It had no case like this one, so this counts as unchecked.", "On 34 measured adiabatic ionisation energies of main-group molecules (mostly small hydrides, halides and alkyls, and none of Ga, In, Sn or Zn), ωB97M-V is off by a mean of 0.16 eV (1.6%), which passes the limit of 3% that was set beforehand, as do its trends. It had no case like this one, so this counts as unchecked.", "On 16 measured thresholds of dissociative ionisation (of halomethanes, three hydrides and three carbonyls), ωB97M-V is off by a mean of 0.25 eV (2.1%), which passes the limit of 3% that was set beforehand, as do its trends. It had no case like this one, so this counts as unchecked.", "Vertical affinities and the other thresholds have no check of their own."], "check_of_the_search": "120 of these molecules, of up to 25 atoms, were drawn at random and calculated again from other starts, with twice the search. Of 63 main-group ones, 59 kept their ionisation energies and adiabatic affinity within 0.05 eV (about 0.5% of an ionisation energy), and in 1 a value changed by over 0.2 eV or only one search found the ion. Of 57 with a transition metal, 54 kept their ionisation energies and adiabatic affinity within 0.05 eV (about 0.5% of an ionisation energy), and in none a value changed by over 0.2 eV or only one search found the ion.", "check_in_a_second_code": "Psi4 1.11 repeated ωB97M-V's single points for 56 small molecules drawn at random, from its own first guess and with no search for the electronic state. Of 99 adiabatic ionisation energies and affinities, 88 agree within 0.02 eV (about 0.2% of an ionisation energy, or 1% of an affinity), and 9 differ by over 0.1 eV. In 8 of those Psi4's total energies are the higher, as they would be if it stopped in a higher state. The median difference is 0.3 meV. ", "ionisation": {"vertical_ionisation_energy": {"eV": {"ωB97M-V": 8.12, "PBE0-D3(BJ)": 8.02, "r²SCAN-D4": 7.95, "B2GP-PLYP-D3(BJ)": 8.16, "CCSD(T)": 8.34}, "agreement": "They agree on its sign, and span 0.39 eV (5% of ωB97M-V's).", "of_which_eV": {"spin–orbit": 0.0}}, "adiabatic_ionisation_energy": {"eV": {"ωB97M-V": 7.73, "PBE0-D3(BJ)": 7.63, "r²SCAN-D4": 7.55, "B2GP-PLYP-D3(BJ)": 7.76, "CCSD(T)": 7.93}, "agreement": "They agree on its sign, and span 0.38 eV (5% of ωB97M-V's).", "of_which_eV": {"zero-point": -0.01, "spin–orbit": 0.0}}, "the_ion's_relaxation_from_the_neutral's_structure_in_ωB97M-V_eV": -0.37, "the_orbital_that_is_emptied_in_ωB97M-V": {"percent_on": {"C 2p": 99}, "rms_radius_Å": 1.7, "without_that_electron_it_is_a": "doublet"}}, "attachment": {"notes": ["At the neutral's structure, SiCpMe3⁻ isn't bound in these calculations, so no vertical affinity is given.", "No form of SiCpMe3⁻ was found that holds its electron and lies less than 1 eV above SiCpMe3, in ωB97X-D3(BJ) and without zero-point energy."]}, "breaking": {"a_threshold_is": "The least energy that an electron has to bring, for two parts at rest in their lowest forms. An ion can appear later than that, since no barrier or rate of breaking is calculated, and attachment happens only at the molecule's resonances, which aren't calculated either. A negative threshold means that the step gives out energy. To break a bond into neutrals or an ion pair, an electron usually has to excite the molecule first, which can take several eV more than the energy given. Only the breaks that are listed were calculated, and another, such as one within a ligand or the loss of H2 or HX, may need less.", "breaks": [{"parts": [{"species": "SiMe3", "name": "trimethylsilyl radical", "spins": {"SiMe3": "doublet", "SiMe3⁺": "singlet", "SiMe3⁻": "singlet"}, "in_ωB97M-V_eV": {"adiabatic ionisation energy": 6.05, "adiabatic electron affinity": 0.92}}, {"species": "Cp", "name": "cyclopentadienyl radical", "spins": {"Cp": "doublet", "Cp⁺": "triplet", "Cp⁻": "singlet"}, "in_ωB97M-V_eV": {"adiabatic ionisation energy": 8.32, "adiabatic electron affinity": 1.78}}], "thresholds": [{"bond dissociation energy at 0 K": "SiCpMe3 → SiMe3 + Cp", "eV": {"ωB97M-V": 3.3, "PBE0-D3(BJ)": 3.1, "r²SCAN-D4": 2.96, "B2GP-PLYP-D3(BJ)": 3.26, "CCSD(T)": 3.3}, "agreement": "They agree on its sign, and span 0.34 eV (10% of ωB97M-V's).", "of_which_eV": {"zero-point": -0.19, "spin–orbit": 0.0}}, {"dissociative ionisation": "e⁻ + SiCpMe3 → SiMe3⁺ + Cp + 2 e⁻", "eV": {"ωB97M-V": 9.35, "PBE0-D3(BJ)": 9.33, "r²SCAN-D4": 9.26, "B2GP-PLYP-D3(BJ)": 9.42, "CCSD(T)": 9.56}, "agreement": "They agree on its sign, and span 0.30 eV (3% of ωB97M-V's).", "of_which_eV": {"zero-point": -0.21, "spin–orbit": 0.0}, "dissociation_energy_of_SiCpMe3⁺_into_these_in_ωB97M-V_eV": 1.61}, {"dissociative ionisation": "e⁻ + SiCpMe3 → SiMe3 + Cp⁺ + 2 e⁻", "eV": {"ωB97M-V": 11.62, "PBE0-D3(BJ)": 11.34, "r²SCAN-D4": 11.16, "B2GP-PLYP-D3(BJ)": 11.44, "CCSD(T)": 11.69}, "agreement": "They agree on its sign, and span 0.53 eV (5% of ωB97M-V's).", "of_which_eV": {"zero-point": -0.11, "spin–orbit": 0.0}, "dissociation_energy_of_SiCpMe3⁺_into_these_in_ωB97M-V_eV": 3.88}, {"dissociative attachment": "e⁻ + SiCpMe3 → SiMe3⁻ + Cp", "eV": {"ωB97M-V": 2.38, "PBE0-D3(BJ)": 2.38, "r²SCAN-D4": 2.28, "B2GP-PLYP-D3(BJ)": 2.48, "CCSD(T)": 2.39}, "agreement": "They agree on its sign, and span 0.20 eV (8% of ωB97M-V's).", "of_which_eV": {"zero-point": -0.25, "spin–orbit": 0.0}}, {"dissociative attachment": "e⁻ + SiCpMe3 → SiMe3 + Cp⁻", "eV": {"ωB97M-V": 1.52, "PBE0-D3(BJ)": 1.36, "r²SCAN-D4": 1.27, "B2GP-PLYP-D3(BJ)": 1.42, "CCSD(T)": 1.49}, "agreement": "They agree on its sign, and span 0.25 eV (16% of ωB97M-V's).", "of_which_eV": {"zero-point": -0.19, "spin–orbit": 0.0}}, {"ion pair": "e⁻ + SiCpMe3 → SiMe3⁺ + Cp⁻ + e⁻", "eV": {"ωB97M-V": 7.57, "PBE0-D3(BJ)": 7.6, "r²SCAN-D4": 7.57, "B2GP-PLYP-D3(BJ)": 7.58, "CCSD(T)": 7.74}, "agreement": "They agree on its sign, and span 0.17 eV (2% of ωB97M-V's).", "of_which_eV": {"zero-point": -0.21, "spin–orbit": 0.0}}]}, {"parts": [{"species": "SiCpMe2", "name": "(cyclopentadienyl)dimethylsilicon", "spins": {"SiCpMe2": "doublet", "SiCpMe2⁺": "singlet", "SiCpMe2⁻": "singlet"}, "in_ωB97M-V_eV": {"adiabatic ionisation energy, to SiCpMe2⁺ (rearranged)": 5.35, "adiabatic electron affinity": 1.33}, "notes": ["SiCpMe2⁺ has 1 new Si–C contact at a bonding distance (1.95 Å).", "In the search's def2-SVP, the lowest form with the neutral's bonds is a triplet 2.4 eV higher, which may not be a minimum."]}, {"species": "CH3", "name": "methyl radical", "spins": {"CH3": "doublet", "CH3⁺": "singlet", "CH3⁻": "singlet"}, "in_ωB97M-V_eV": {"adiabatic ionisation energy": 9.74, "adiabatic electron affinity": 0.05}}], "thresholds": [{"bond dissociation energy at 0 K": "SiCpMe3 → SiCpMe2 + CH3", "eV": {"ωB97M-V": 4.02, "PBE0-D3(BJ)": 3.77, "r²SCAN-D4": 3.6, "B2GP-PLYP-D3(BJ)": 3.84, "CCSD(T)": 3.92}, "agreement": "They agree on its sign, and span 0.42 eV (10% of ωB97M-V's).", "of_which_eV": {"zero-point": -0.21, "spin–orbit": 0.0}}, {"dissociative ionisation": "e⁻ + SiCpMe3 → SiCpMe2⁺ (rearranged) + CH3 + 2 e⁻", "eV": {"ωB97M-V": 9.38, "PBE0-D3(BJ)": 9.23, "r²SCAN-D4": 9.1, "B2GP-PLYP-D3(BJ)": 9.31, "CCSD(T)": 9.49}, "agreement": "They agree on its sign, and span 0.39 eV (4% of ωB97M-V's).", "of_which_eV": {"zero-point": -0.18, "spin–orbit": 0.0}, "dissociation_energy_of_SiCpMe3⁺_into_these_in_ωB97M-V_eV": 1.64}, {"dissociative ionisation": "e⁻ + SiCpMe3 → SiCpMe2 + CH3⁺ + 2 e⁻", "eV": {"ωB97M-V": 13.76, "PBE0-D3(BJ)": 13.76, "r²SCAN-D4": 13.75, "B2GP-PLYP-D3(BJ)": 13.62, "CCSD(T)": 13.73}, "agreement": "They agree on its sign, and span 0.14 eV (1% of ωB97M-V's).", "of_which_eV": {"zero-point": -0.17, "spin–orbit": 0.0}, "dissociation_energy_of_SiCpMe3⁺_into_these_in_ωB97M-V_eV": 6.02}, {"dissociative attachment": "e⁻ + SiCpMe3 → SiCpMe2⁻ + CH3", "eV": {"ωB97M-V": 2.69, "PBE0-D3(BJ)": 2.63, "r²SCAN-D4": 2.47, "B2GP-PLYP-D3(BJ)": 2.63, "CCSD(T)": 2.62}, "agreement": "They agree on its sign, and span 0.22 eV (8% of ωB97M-V's).", "of_which_eV": {"zero-point": -0.27, "spin–orbit": 0.0}}, {"dissociative attachment": "e⁻ + SiCpMe3 → SiCpMe2 + CH3⁻", "eV": {"ωB97M-V": 3.97, "PBE0-D3(BJ)": 3.85, "r²SCAN-D4": 3.73, "B2GP-PLYP-D3(BJ)": 3.89, "CCSD(T)": 3.87}, "agreement": "They agree on its sign, and span 0.24 eV (6% of ωB97M-V's).", "of_which_eV": {"zero-point": -0.24, "spin–orbit": 0.0}}, {"ion pair": "e⁻ + SiCpMe3 → SiCpMe2⁺ (rearranged) + CH3⁻ + e⁻", "eV": {"ωB97M-V": 9.32, "PBE0-D3(BJ)": 9.31, "r²SCAN-D4": 9.23, "B2GP-PLYP-D3(BJ)": 9.36, "CCSD(T)": 9.44}, "agreement": "They agree on its sign, and span 0.21 eV (2% of ωB97M-V's).", "of_which_eV": {"zero-point": -0.21, "spin–orbit": 0.0}}]}], "notes": ["In ωB97M-V the lowest dissociative ionisation here is e⁻ + SiCpMe3 → SiMe3⁺ + Cp + 2 e⁻, at 9.35 eV. Another is lower in PBE0-D3(BJ), r²SCAN-D4, B2GP-PLYP-D3(BJ) and CCSD(T).", "In ωB97M-V the lowest dissociative attachment here is e⁻ + SiCpMe3 → SiMe3 + Cp⁻, at 1.52 eV. It's the lowest in the other methods too."]}, "structures": [{"species": "SiCpMe3", "spin": "singlet", "in_ωB97X-D3(BJ)": {"parts": [{"part": "Si", "count": 1, "Hirshfeld_charge_e": 0.39}, {"part": "Cp", "count": 1, "distances_Å": {"Si–C": [1.911, 2.756, 2.756, 3.575, 3.575]}, "Hirshfeld_charge_e": -0.12}, {"part": "Me", "count": 3, "distances_Å": {"Si–C": 1.873}, "Hirshfeld_charge_e": -0.09}], "angles_degrees": {"C–Si–C": [109, 110], "C–Si–Cp": [86, 119]}, "zero_point_energy_eV": 5.329, "atoms_Å": "Si 0.000 0.000 0.000; C 1.424 1.712 -2.796; C 2.466 0.739 -2.481; C 2.457 0.501 -1.143; C 1.337 1.262 -0.522; C 0.785 2.063 -1.650; H 1.201 2.088 -3.798; H 3.134 0.278 -3.211; H 3.119 -0.175 -0.598; H 1.584 1.823 0.395; H -0.039 2.773 -1.555; C -1.458 0.948 0.696; H -1.151 1.598 1.532; H -2.225 0.254 1.076; H -1.929 1.581 -0.072; C -0.534 -1.030 -1.462; H -1.292 -1.766 -1.148; H 0.317 -1.576 -1.895; H -0.972 -0.402 -2.252; C 0.719 -1.094 1.339; H -0.046 -1.787 1.726; H 1.556 -1.700 0.957; H 1.090 -0.497 2.188"}}, {"species": "SiCpMe3⁺", "spin": "doublet", "⟨S²⟩_in_ωB97M-V": 0.77, "starts_relaxed": {"by the learned potential": 24, "by DFT": 3}, "in_ωB97X-D3(BJ)": {"parts": [{"part": "Si", "count": 1, "Hirshfeld_charge_e": 0.43, "Hirshfeld_spin": 0.01}, {"part": "Cp", "count": 1, "distances_Å": {"Si–C": [2.021, 2.818, 2.818, 3.636, 3.637]}, "Hirshfeld_charge_e": 0.64, "Hirshfeld_spin": 0.97}, {"part": "Me", "count": 3, "distances_Å": {"Si–C": 1.853}, "Hirshfeld_charge_e": -0.02, "Hirshfeld_spin": 0.0}], "angles_degrees": {"C–Si–C": [113, 114], "C–Si–Cp": [83, 115]}, "zero_point_energy_eV": 5.315, "atoms_Å": "Si 0.000 0.000 0.000; C 1.322 1.723 -2.917; C 2.344 0.816 -2.658; C 2.442 0.642 -1.251; C 1.364 1.368 -0.595; C 0.760 2.133 -1.677; H 0.998 2.068 -3.901; H 2.970 0.318 -3.400; H 3.198 0.040 -0.738; H 1.551 1.856 0.372; H -0.018 2.892 -1.554; C -1.390 1.015 0.688; H -1.051 1.691 1.489; H -2.140 0.336 1.127; H -1.902 1.610 -0.084; C -0.472 -0.981 -1.500; H -1.220 -1.734 -1.201; H 0.380 -1.525 -1.937; H -0.931 -0.361 -2.286; C 0.889 -0.995 1.286; H 0.180 -1.713 1.731; H 1.723 -1.579 0.867; H 1.274 -0.365 2.103"}}], "run_times": ["ωB97X-D3(BJ) relaxations of a neutral species, with its vibrations, and its single points in four functionals and with spin–orbit coupling, and its ions at that structure, its Hartree–Fock orbitals and its dipole in small fields, in PySCF, 2 runs (19 to 23 atoms): 948 to 1,030 s each on 8 vCPUs (AMD EPYC).", "CCSD(T) in a quadruple-zeta basis, in PySCF, 3 runs (23 atoms): 1,841 to 13,241 s each on 32 vCPUs (AMD EPYC, Intel Xeon).", "search over the ions' shapes, conformers and spins, with the learned potential OrbMol-v2, 5 runs (4 to 23 atoms): 24 to 137 s each on 4 vCPUs (AMD EPYC).", "ωB97X-D3(BJ) relaxations of a cation, with its vibrations, and its single points in four functionals and with spin–orbit coupling, in PySCF, 2 runs (19 to 23 atoms): 663 to 1,479 s each on 8 vCPUs (AMD EPYC).", "ωB97X-D3(BJ) relaxations of an anion, in PySCF (23 atoms): 650 s on 8 vCPUs (AMD EPYC).", "ωB97X-D3(BJ) relaxations of a neutral species, with its vibrations, and its single points in four functionals and with spin–orbit coupling, and its ions at that structure, its Hartree–Fock orbitals and its dipole in small fields, in PySCF, 3 runs (4 to 13 atoms): 35 to 519 s each on 4 vCPUs (AMD EPYC).", "CCSD(T) in a quadruple-zeta basis, in PySCF, 6 runs (10 to 13 atoms): 74 to 508 s each on 8 vCPUs (AMD EPYC, Intel Xeon).", "ωB97X-D3(BJ) relaxations of a cation, with its vibrations, and its single points in four functionals and with spin–orbit coupling, in PySCF, 3 runs (4 to 13 atoms): 17 to 537 s each on 4 vCPUs (AMD EPYC).", "ωB97X-D3(BJ) relaxations of an anion, with its vibrations, and its single points in four functionals and with spin–orbit coupling, in PySCF, 3 runs (4 to 13 atoms): 29 to 441 s each on 4 vCPUs (AMD EPYC).", "CCSD(T) in a quadruple-zeta basis, in PySCF, 6 runs (19 atoms): 841 to 6,176 s each on 16 vCPUs (AMD EPYC, Intel Xeon).", "ωB97X-D3(BJ) relaxations of an anion, with its vibrations, and its single points in four functionals and with spin–orbit coupling, in PySCF (19 atoms): 987 s on 8 vCPUs (AMD EPYC).", "CCSD(T) in a quadruple-zeta basis, in PySCF, 3 runs (4 atoms): 9 to 14 s each on 4 vCPUs (AMD EPYC)."]}